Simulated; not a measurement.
{"formula": "DyCuSi", "space_group": "P6_3/mmc", "property": "optical response and colour of a metal", "method": {"name": "r²SCAN", "program": "our DFT code", "known_error": "In our tests on 21 metals, its reflectance near 633 nm missed the measured one by 4 percentage points in the median, but by 19 to 28 in copper, TiN and AuAl₂, and in an earlier test by 38 in VN."}, "notes": ["The spectrum is that of independent particles, without local fields or spin–orbit coupling. The free electrons' damping isn't calculated, but taken as 0.1 eV. The transitions between bands are smeared by 0.1 eV, and their lifetimes, which would smooth peaks and dips, are left out.", "A reflectance is a flat surface's at normal incidence, and the colour is that of its mirror reflection in daylight. They and ε are means over polarisations. The film is free-standing and has that mean ε, and the sunlight is AM1.5G. The sphere is far smaller than the wavelength, and a value for a range is a mean over photon energy. The dip is the lowest clear local minimum from 390 to 750 nm, and its place is only rough.", "r²SCAN puts the filled d bands of Cu too high, so any transitions from them begin too low, in a true metal by some tenths of an eV. The 4f electrons of Dy are held in the core, so every transition from or to them is missing.", "The lowest plasmon is taken as the first energy at which ε₁ rises through zero with an ε₂ under 2, or under 5 if that zero is sharp. The strongest peak of energy loss can lie far higher. Over 8 eV ε₁ often grazes zero, so the plasmon can be many eV wide, and another zero could have counted. Its energy hasn't been tested against measurement.", "The remaining notes are on the crystal's structure and ground state.", "Dy is calculated as trivalent, with its 4f electrons held in the core, so their moment and levels are left out. Its PAW file is pslibrary's, regenerated with an added f projector that was set by agreement with VASP."], "caution": "The crystal's structure or ground state is in some doubt; see the notes after the results.", "values": {"unscreened_plasma_energy_of_free_electrons_eV": 2.94, "least_unscreened_plasma_energy_over_polarisations_eV": 2.09, "polarisation_of_plasmon_and_onset": "across c", "lowest_plasmon_eV": 15.29, "interband_onset_eV": null, "reflectance_percent": {"450 nm": 30, "550 nm": 49, "633 nm": 62, "650 nm": 62}, "permittivity_at_633_nm": {"ε1": -8.2, "ε2": 14}, "dip_in_reflectance": {"wavelength_nm": 460, "reflectance_percent": 30}, "interband_ε2": {"0.5 eV": 6.9, "0.75 eV": 9.5, "1 eV": 68, "1.25 eV": 36, "1.5 eV": 25, "2 eV": 13, "3 eV": 7.5, "5 eV": 11}, "plasmonic_quality_−ε1/ε2_at_633_nm": 0.58, "colour_CIELAB": {"L*": 76, "a*": 6, "b*": 22, "C*": 23}, "sunlight_absorbed_by_an_opaque_piece_percent": 46, "daylight_through_a_10_nm_film_percent": 43, "width_of_hyperbolic_range_eV": 0.18, "absorption_of_a_small_sphere_in_water_um2_per_um3": {"400 to 700 nm": 23, "700 to 1350 nm": 4.5}, "mean_interband_ε2_from_800_to_2500_nm": 31}, "structure": {"cell": {"a": 4.105, "c": 7.566}, "sites": [["Dy", "2a", 0, 0, 0], ["Cu", "2c", "1/3", "2/3", 0.25], ["Si", "2d", "1/3", "2/3", 0.75]], "relaxed_in": "r²SCAN", "starting_structure": "a measured one from the Crystallography Open Database"}, "ground_state": {"method": "r²SCAN", "program": "our DFT code", "energy_above_hull_meV_per_atom": 0, "magnetic_order_without_4f_moments": "none"}, "notes_on_the_results": {"notes": ["The free electrons' plasma energy is 2.94 eV (3.3 across c and 2.1 along c). The plasmon is given for light polarised across c, where the crystal conducts best. That polarisation's ε₁ first rises through zero at 0.60 eV, but with an ε₂ of 7.6 that is too damped to count as a plasmon. The lowest zero that is sharp, or has little loss, is the plasmon at 15.29 eV.", "Up to 8 eV, the mean ε₂ of the transitions between bands has local peaks of 66 at 1.0 eV and 11 at 4.6 eV. For light polarised across c, the ε₂ of the transitions between bands is already over 1 at 0.3 eV, the lowest energy that is looked at, so no onset is given. A clear window, in which it stays under 1 just above the plasmon, is looked for only where the plasmon lies under 5 eV.", "At 633 nm, by axis, ε is −10 + 15i across c and −3.8 + 13i along c. Depending on the polarisation, it reflects 66% across c and 53% along c, a contrast of 12 points by the unrounded values.", "Between 0.5 and 5 eV, a small sphere of it in water absorbs with its most prominent peak at 2.35 eV, where its cross-section for each volume is 33 μm² per μm³ and ε is −1.8 + 6.4i for the polarisation that absorbs most. By 5 eV that cross-section has risen further, to 47. The sphere's plasmon needs ε₁ near −3.5 and a small ε₂.", "From 0.36 eV to 0.54 eV the crystal is hyperbolic: ε₁ is negative for one polarisation and positive for another, and in both larger in size than ε₂. The loss matters least at 0.44 eV, where ε is −35 + 20i across c and 29 + 15i along c. Its lower end is set by the positive ε₁, and just beyond it ε is 15 + 17i along c. Its upper end is set by the negative ε₁, and just beyond it ε is −8.7 + 9.5i across c.", "The remaining notes are on the crystal's structure and ground state.", "Learned potentials relaxed some other structures of this formula and put them higher, and DFT didn't calculate them, so one may still be lower."]}, "run_times": {"this_property": ["Our DFT code, r²SCAN single point with independent-particle optics (6 atoms, 726 k-points, 43 empty bands): 7.8 min on 4 vCPUs (AMD EPYC)."]}}